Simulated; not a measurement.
{"series": "On LaF₃(0001), one La atom takes one OCH₃ after another", "what_changes": "their number", "about": "These values are gathered from the members' own records, and the series may have further members that aren't given here. A pair of members is compared in the methods that have both. The methods disagree on it if two put it in opposite orders, each by more than any stated margin, and it's otherwise too close to tell if one is within that margin. Signs are counted likewise. A percentage is null where the mean size is within the margin. Agreement between methods doesn't show that they're right.", "quantities": [{"quantity": "the energy to take up the last ligand from its acid, in eV", "methods_and_checks": ["A model of a step in thermal atomic layer etching. Materials and reagents are varied systematically, so this pair needn't be a known or workable etch. Each value is the energy of its equation's right side less the left, so a large positive one is a very unfavourable step. What isn't in square brackets is a gas. Each gas is the one written molecule, though some would condense or form dimers, as those of Al and Ga do strongly. Plane-wave PAW DFT, with no zero-point terms. Learned potentials proposed the structures, r²SCAN+rVV10 converged them, and any other method is a single point on those. RPBE has no dispersion term, so can put a state that dispersion binds, as it does a large adsorbed molecule, far too high. This sort missed our check against the temperatures at which chlorosilanes and TiCl₄ begin to etch fluoride powders, which tests only an order. Over 17 cases, the energy of an atom's whole removal from one flat face in r²SCAN+rVV10 put 28 of 38 like pairs (74%) in the measured order, where the mark was 75% and chance gives 50%. Those cases rest on seven slabs, and no other ligand or sort of surface was tested. With two or more ligands on the atom, one search alone can miss a far lower form. "], "members": [{"member": "1", "note": "[surface] + CH₃OH → [La with 1 OCH₃] + HF.", "r²SCAN+rVV10": 0.56, "HSE06-D3(BJ)": 0.49, "rev-vdW-DF2": 0.5, "RPBE": 0.79, "ωB97M-V": 0.52}, {"member": "2", "note": "[La with 1 OCH₃] + CH₃OH → [La with 2 OCH₃] + HF.", "r²SCAN+rVV10": 0.53, "HSE06-D3(BJ)": 0.45, "rev-vdW-DF2": 0.48, "RPBE": 0.76, "ωB97M-V": 0.51}, {"member": "3", "note": "[La with 2 OCH₃] + CH₃OH → [La with 3 OCH₃] + HF.", "r²SCAN+rVV10": 0.61, "HSE06-D3(BJ)": 0.58, "rev-vdW-DF2": 0.6, "RPBE": 1.03, "ωB97M-V": 0.62}], "agreement": {"margin": 0.03, "all methods but RPBE": {"on_each_member's_sign": {"agree": 3, "disagree": 0}, "on_each_pair's_order": {"agree": 2, "disagree": 0, "too_close_to_tell": 1}}, "all methods": {"on_each_member's_sign": {"agree": 3, "disagree": 0}, "on_each_pair's_order": {"agree": 2, "disagree": 0, "too_close_to_tell": 1}}, "HSE06-D3(BJ) against r²SCAN+rVV10": {"on_each_member's_sign": {"agree": 3, "disagree": 0}, "on_each_pair's_order": {"agree": 2, "disagree": 0, "too_close_to_tell": 1}, "mean_difference": -0.06, "mean_absolute_difference_as_percent_of_the_mean_size": 10.6, "mean_absolute_difference_in_changes_between_members_as_percent_of_their_mean_size": 62.5}, "rev-vdW-DF2 against r²SCAN+rVV10": {"on_each_member's_sign": {"agree": 3, "disagree": 0}, "on_each_pair's_order": {"agree": 2, "disagree": 0, "too_close_to_tell": 1}, "mean_difference": -0.04, "mean_absolute_difference_as_percent_of_the_mean_size": 7.1, "mean_absolute_difference_in_changes_between_members_as_percent_of_their_mean_size": 62.5}, "ωB97M-V against r²SCAN+rVV10": {"on_each_member's_sign": {"agree": 3, "disagree": 0}, "on_each_pair's_order": {"agree": 2, "disagree": 0, "too_close_to_tell": 1}, "mean_difference": -0.0167, "mean_absolute_difference_as_percent_of_the_mean_size": 4.1, "mean_absolute_difference_in_changes_between_members_as_percent_of_their_mean_size": 62.5}, "RPBE against r²SCAN+rVV10": {"on_each_member's_sign": {"agree": 3, "disagree": 0}, "on_each_pair's_order": {"agree": 2, "disagree": 0, "too_close_to_tell": 1}, "mean_difference": 0.293, "mean_absolute_difference_as_percent_of_the_mean_size": 51.8, "mean_absolute_difference_in_changes_between_members_as_percent_of_their_mean_size": 237.5}}}, {"quantity": "the energy for the atom to leave with its ligands, in eV", "methods_and_checks": ["A model of a step in thermal atomic layer etching. Materials and reagents are varied systematically, so this pair needn't be a known or workable etch. Each value is the energy of its equation's right side less the left, so a large positive one is a very unfavourable step. What isn't in square brackets is a gas. Each gas is the one written molecule, though some would condense or form dimers, as those of Al and Ga do strongly. Plane-wave PAW DFT, with no zero-point terms. Learned potentials proposed the structures, r²SCAN+rVV10 converged them, and any other method is a single point on those. RPBE has no dispersion term, so can put a state that dispersion binds, as it does a large adsorbed molecule, far too high. This sort missed our check against the temperatures at which chlorosilanes and TiCl₄ begin to etch fluoride powders, which tests only an order. Over 17 cases, the energy of an atom's whole removal from one flat face in r²SCAN+rVV10 put 28 of 38 like pairs (74%) in the measured order, where the mark was 75% and chance gives 50%. Those cases rest on seven slabs, and no other ligand or sort of surface was tested. With two or more ligands on the atom, one search alone can miss a far lower form. "], "members": [{"member": "1", "note": "[La with 1 OCH₃] → [vacancy] + LaF₂(OCH₃).", "r²SCAN+rVV10": 6.39, "HSE06-D3(BJ)": 5.98, "rev-vdW-DF2": 5.42, "RPBE": 2.91, "ωB97M-V": 6.62}, {"member": "2", "note": "[La with 2 OCH₃] → [vacancy] + LaF(OCH₃)₂.", "r²SCAN+rVV10": 6.52, "HSE06-D3(BJ)": 6.15, "rev-vdW-DF2": 5.57, "RPBE": 2.84, "ωB97M-V": 6.76}, {"member": "3", "note": "[La with 3 OCH₃] → [vacancy] + La(OCH₃)₃.", "r²SCAN+rVV10": 6.59, "HSE06-D3(BJ)": 6.21, "rev-vdW-DF2": 5.63, "RPBE": 2.52, "ωB97M-V": 6.81}], "agreement": {"margin": 0.03, "all methods but RPBE": {"on_each_member's_sign": {"agree": 3, "disagree": 0}, "on_each_pair's_order": {"agree": 3, "disagree": 0}}, "all methods": {"on_each_member's_sign": {"agree": 3, "disagree": 0}, "on_each_pair's_order": {"agree": 0, "disagree": 3}}, "HSE06-D3(BJ) against r²SCAN+rVV10": {"on_each_member's_sign": {"agree": 3, "disagree": 0}, "on_each_pair's_order": {"agree": 3, "disagree": 0}, "mean_difference": -0.387, "mean_absolute_difference_as_percent_of_the_mean_size": 5.9, "mean_absolute_difference_in_changes_between_members_as_percent_of_their_mean_size": 20.0}, "rev-vdW-DF2 against r²SCAN+rVV10": {"on_each_member's_sign": {"agree": 3, "disagree": 0}, "on_each_pair's_order": {"agree": 3, "disagree": 0}, "mean_difference": -0.96, "mean_absolute_difference_as_percent_of_the_mean_size": 14.8, "mean_absolute_difference_in_changes_between_members_as_percent_of_their_mean_size": 10.0}, "ωB97M-V against r²SCAN+rVV10": {"on_each_member's_sign": {"agree": 3, "disagree": 0}, "on_each_pair's_order": {"agree": 3, "disagree": 0}, "mean_difference": 0.23, "mean_absolute_difference_as_percent_of_the_mean_size": 3.5, "mean_absolute_difference_in_changes_between_members_as_percent_of_their_mean_size": 10.0}, "RPBE against r²SCAN+rVV10": {"on_each_member's_sign": {"agree": 3, "disagree": 0}, "on_each_pair's_order": {"agree": 0, "disagree": 3}, "mean_difference": -3.74, "mean_absolute_difference_as_percent_of_the_mean_size": 57.6, "mean_absolute_difference_in_changes_between_members_as_percent_of_their_mean_size": 295.0}}}, {"quantity": "the energy of the whole removal from this site, in eV", "methods_and_checks": ["A model of a step in thermal atomic layer etching. Materials and reagents are varied systematically, so this pair needn't be a known or workable etch. Each value is the energy of its equation's right side less the left, so a large positive one is a very unfavourable step. What isn't in square brackets is a gas. Each gas is the one written molecule, though some would condense or form dimers, as those of Al and Ga do strongly. Plane-wave PAW DFT, with no zero-point terms. Learned potentials proposed the structures, r²SCAN+rVV10 converged them, and any other method is a single point on those. RPBE has no dispersion term, so can put a state that dispersion binds, as it does a large adsorbed molecule, far too high. This sort missed our check against the temperatures at which chlorosilanes and TiCl₄ begin to etch fluoride powders, which tests only an order. Over 17 cases, the energy of an atom's whole removal from one flat face in r²SCAN+rVV10 put 28 of 38 like pairs (74%) in the measured order, where the mark was 75% and chance gives 50%. Those cases rest on seven slabs, and no other ligand or sort of surface was tested. With two or more ligands on the atom, one search alone can miss a far lower form. "], "members": [{"member": "1", "note": "[surface] + CH₃OH → [vacancy] + LaF₂(OCH₃) + HF.", "r²SCAN+rVV10": 6.94, "HSE06-D3(BJ)": 6.47, "rev-vdW-DF2": 5.92, "RPBE": 3.7, "ωB97M-V": 7.13}, {"member": "2", "note": "[surface] + 2 CH₃OH → [vacancy] + LaF(OCH₃)₂ + 2 HF.", "r²SCAN+rVV10": 7.61, "HSE06-D3(BJ)": 7.09, "rev-vdW-DF2": 6.55, "RPBE": 4.39, "ωB97M-V": 7.79}, {"member": "3", "note": "[surface] + 3 CH₃OH → [vacancy] + La(OCH₃)₃ + 3 HF.", "r²SCAN+rVV10": 8.29, "HSE06-D3(BJ)": 7.73, "rev-vdW-DF2": 7.2, "RPBE": 5.09, "ωB97M-V": 8.47}], "agreement": {"margin": 0.03, "all methods but RPBE": {"on_each_member's_sign": {"agree": 3, "disagree": 0}, "on_each_pair's_order": {"agree": 3, "disagree": 0}}, "all methods": {"on_each_member's_sign": {"agree": 3, "disagree": 0}, "on_each_pair's_order": {"agree": 3, "disagree": 0}}, "HSE06-D3(BJ) against r²SCAN+rVV10": {"on_each_member's_sign": {"agree": 3, "disagree": 0}, "on_each_pair's_order": {"agree": 3, "disagree": 0}, "mean_difference": -0.517, "mean_absolute_difference_as_percent_of_the_mean_size": 6.8, "mean_absolute_difference_in_changes_between_members_as_percent_of_their_mean_size": 6.7}, "rev-vdW-DF2 against r²SCAN+rVV10": {"on_each_member's_sign": {"agree": 3, "disagree": 0}, "on_each_pair's_order": {"agree": 3, "disagree": 0}, "mean_difference": -1.06, "mean_absolute_difference_as_percent_of_the_mean_size": 13.9, "mean_absolute_difference_in_changes_between_members_as_percent_of_their_mean_size": 5.2}, "ωB97M-V against r²SCAN+rVV10": {"on_each_member's_sign": {"agree": 3, "disagree": 0}, "on_each_pair's_order": {"agree": 3, "disagree": 0}, "mean_difference": 0.183, "mean_absolute_difference_as_percent_of_the_mean_size": 2.4, "mean_absolute_difference_in_changes_between_members_as_percent_of_their_mean_size": 0.7}, "RPBE against r²SCAN+rVV10": {"on_each_member's_sign": {"agree": 3, "disagree": 0}, "on_each_pair's_order": {"agree": 3, "disagree": 0}, "mean_difference": -3.22, "mean_absolute_difference_as_percent_of_the_mean_size": 42.3, "mean_absolute_difference_in_changes_between_members_as_percent_of_their_mean_size": 3.0}}}, {"quantity": "the energy of the whole removal from the bulk crystal, in eV", "methods_and_checks": ["A model of a step in thermal atomic layer etching. Materials and reagents are varied systematically, so this pair needn't be a known or workable etch. Each value is the energy of its equation's right side less the left, so a large positive one is a very unfavourable step. What isn't in square brackets is a gas. Each gas is the one written molecule, though some would condense or form dimers, as those of Al and Ga do strongly. Plane-wave PAW DFT, with no zero-point terms. Learned potentials proposed the structures, r²SCAN+rVV10 converged them, and any other method is a single point on those. RPBE has no dispersion term, so can put a state that dispersion binds, as it does a large adsorbed molecule, far too high. This sort missed our check against the temperatures at which chlorosilanes and TiCl₄ begin to etch fluoride powders, which tests only an order. Over 17 cases, the energy of an atom's whole removal from one flat face in r²SCAN+rVV10 put 28 of 38 like pairs (74%) in the measured order, where the mark was 75% and chance gives 50%. Those cases rest on seven slabs, and no other ligand or sort of surface was tested. With two or more ligands on the atom, one search alone can miss a far lower form. "], "members": [{"member": "1", "note": "[La's share of the crystal] + CH₃OH → LaF₂(OCH₃) + HF.", "r²SCAN+rVV10": 5.21, "HSE06-D3(BJ)": 5.0, "rev-vdW-DF2": 4.53, "RPBE": 3.03, "ωB97M-V": 5.37}, {"member": "2", "note": "[La's share of the crystal] + 2 CH₃OH → LaF(OCH₃)₂ + 2 HF.", "r²SCAN+rVV10": 5.87, "HSE06-D3(BJ)": 5.62, "rev-vdW-DF2": 5.16, "RPBE": 3.72, "ωB97M-V": 6.02}, {"member": "3", "note": "[La's share of the crystal] + 3 CH₃OH → La(OCH₃)₃ + 3 HF.", "r²SCAN+rVV10": 6.55, "HSE06-D3(BJ)": 6.26, "rev-vdW-DF2": 5.81, "RPBE": 4.43, "ωB97M-V": 6.7}], "agreement": {"margin": 0.03, "all methods but RPBE": {"on_each_member's_sign": {"agree": 3, "disagree": 0}, "on_each_pair's_order": {"agree": 3, "disagree": 0}}, "all methods": {"on_each_member's_sign": {"agree": 3, "disagree": 0}, "on_each_pair's_order": {"agree": 3, "disagree": 0}}, "HSE06-D3(BJ) against r²SCAN+rVV10": {"on_each_member's_sign": {"agree": 3, "disagree": 0}, "on_each_pair's_order": {"agree": 3, "disagree": 0}, "mean_difference": -0.25, "mean_absolute_difference_as_percent_of_the_mean_size": 4.3, "mean_absolute_difference_in_changes_between_members_as_percent_of_their_mean_size": 6.0}, "rev-vdW-DF2 against r²SCAN+rVV10": {"on_each_member's_sign": {"agree": 3, "disagree": 0}, "on_each_pair's_order": {"agree": 3, "disagree": 0}, "mean_difference": -0.71, "mean_absolute_difference_as_percent_of_the_mean_size": 12.1, "mean_absolute_difference_in_changes_between_members_as_percent_of_their_mean_size": 4.5}, "ωB97M-V against r²SCAN+rVV10": {"on_each_member's_sign": {"agree": 3, "disagree": 0}, "on_each_pair's_order": {"agree": 3, "disagree": 0}, "mean_difference": 0.153, "mean_absolute_difference_as_percent_of_the_mean_size": 2.6, "mean_absolute_difference_in_changes_between_members_as_percent_of_their_mean_size": 0.7}, "RPBE against r²SCAN+rVV10": {"on_each_member's_sign": {"agree": 3, "disagree": 0}, "on_each_pair's_order": {"agree": 3, "disagree": 0}, "mean_difference": -2.15, "mean_absolute_difference_as_percent_of_the_mean_size": 36.6, "mean_absolute_difference_in_changes_between_members_as_percent_of_their_mean_size": 4.5}}}, {"quantity": "the energy to take up the last ligand from another reagent, in eV", "methods_and_checks": ["A model of a step in thermal atomic layer etching. Materials and reagents are varied systematically, so this pair needn't be a known or workable etch. Each value is the energy of its equation's right side less the left, so a large positive one is a very unfavourable step. What isn't in square brackets is a gas. Each gas is the one written molecule, though some would condense or form dimers, as those of Al and Ga do strongly. Plane-wave PAW DFT, with no zero-point terms. Learned potentials proposed the structures, r²SCAN+rVV10 converged them, and any other method is a single point on those. RPBE has no dispersion term, so can put a state that dispersion binds, as it does a large adsorbed molecule, far too high. This sort missed our check against the temperatures at which chlorosilanes and TiCl₄ begin to etch fluoride powders, which tests only an order. Over 17 cases, the energy of an atom's whole removal from one flat face in r²SCAN+rVV10 put 28 of 38 like pairs (74%) in the measured order, where the mark was 75% and chance gives 50%. Those cases rest on seven slabs, and no other ligand or sort of surface was tested. With two or more ligands on the atom, one search alone can miss a far lower form. "], "members": [{"member": "1", "note": "[surface] + Si(CH₃)₃(OCH₃) → [La with 1 OCH₃] + SiF(CH₃)₃.", "r²SCAN+rVV10": 0.01, "HSE06-D3(BJ)": -0.02, "rev-vdW-DF2": 0.0, "RPBE": 0.17, "ωB97M-V": 0.0}, {"member": "2", "note": "[La with 1 OCH₃] + Si(CH₃)₃(OCH₃) → [La with 2 OCH₃] + SiF(CH₃)₃.", "r²SCAN+rVV10": -0.01, "HSE06-D3(BJ)": -0.06, "rev-vdW-DF2": -0.03, "RPBE": 0.14, "ωB97M-V": 0.0}, {"member": "3", "note": "[La with 2 OCH₃] + Si(CH₃)₃(OCH₃) → [La with 3 OCH₃] + SiF(CH₃)₃.", "r²SCAN+rVV10": 0.07, "HSE06-D3(BJ)": 0.07, "rev-vdW-DF2": 0.09, "RPBE": 0.42, "ωB97M-V": 0.11}], "agreement": {"margin": 0.03, "all methods but RPBE": {"on_each_member's_sign": {"agree": 1, "disagree": 0, "too_close_to_tell": 2}, "on_each_pair's_order": {"agree": 2, "disagree": 0, "too_close_to_tell": 1}}, "all methods": {"on_each_member's_sign": {"agree": 1, "disagree": 1, "too_close_to_tell": 1}, "on_each_pair's_order": {"agree": 2, "disagree": 0, "too_close_to_tell": 1}}, "HSE06-D3(BJ) against r²SCAN+rVV10": {"on_each_member's_sign": {"agree": 1, "disagree": 0, "too_close_to_tell": 2}, "on_each_pair's_order": {"agree": 2, "disagree": 0, "too_close_to_tell": 1}, "mean_difference": -0.0267, "mean_absolute_difference_as_percent_of_the_mean_size": 88.9, "mean_absolute_difference_in_changes_between_members_as_percent_of_their_mean_size": 62.5}, "rev-vdW-DF2 against r²SCAN+rVV10": {"on_each_member's_sign": {"agree": 1, "disagree": 0, "too_close_to_tell": 2}, "on_each_pair's_order": {"agree": 2, "disagree": 0, "too_close_to_tell": 1}, "mean_difference": -0.00333, "mean_absolute_difference_as_percent_of_the_mean_size": 55.6, "mean_absolute_difference_in_changes_between_members_as_percent_of_their_mean_size": 50.0}, "ωB97M-V against r²SCAN+rVV10": {"on_each_member's_sign": {"agree": 1, "disagree": 0, "too_close_to_tell": 2}, "on_each_pair's_order": {"agree": 2, "disagree": 0, "too_close_to_tell": 1}, "mean_difference": 0.0133, "mean_absolute_difference_as_percent_of_the_mean_size": 66.7, "mean_absolute_difference_in_changes_between_members_as_percent_of_their_mean_size": 62.5}, "RPBE against r²SCAN+rVV10": {"on_each_member's_sign": {"agree": 1, "disagree": 0, "too_close_to_tell": 2}, "on_each_pair's_order": {"agree": 2, "disagree": 0, "too_close_to_tell": 1}, "mean_difference": 0.22, "mean_absolute_difference_as_percent_of_the_mean_size": 733.3, "mean_absolute_difference_in_changes_between_members_as_percent_of_their_mean_size": 250.0}}}, {"quantity": "the energy of the whole removal from this site by that reagent, in eV", "methods_and_checks": ["A model of a step in thermal atomic layer etching. Materials and reagents are varied systematically, so this pair needn't be a known or workable etch. Each value is the energy of its equation's right side less the left, so a large positive one is a very unfavourable step. What isn't in square brackets is a gas. Each gas is the one written molecule, though some would condense or form dimers, as those of Al and Ga do strongly. Plane-wave PAW DFT, with no zero-point terms. Learned potentials proposed the structures, r²SCAN+rVV10 converged them, and any other method is a single point on those. RPBE has no dispersion term, so can put a state that dispersion binds, as it does a large adsorbed molecule, far too high. This sort missed our check against the temperatures at which chlorosilanes and TiCl₄ begin to etch fluoride powders, which tests only an order. Over 17 cases, the energy of an atom's whole removal from one flat face in r²SCAN+rVV10 put 28 of 38 like pairs (74%) in the measured order, where the mark was 75% and chance gives 50%. Those cases rest on seven slabs, and no other ligand or sort of surface was tested. With two or more ligands on the atom, one search alone can miss a far lower form. "], "members": [{"member": "1", "note": "[surface] + Si(CH₃)₃(OCH₃) → [vacancy] + LaF₂(OCH₃) + SiF(CH₃)₃.", "r²SCAN+rVV10": 6.39, "HSE06-D3(BJ)": 5.96, "rev-vdW-DF2": 5.42, "RPBE": 3.08, "ωB97M-V": 6.62}, {"member": "2", "note": "[surface] + 2 Si(CH₃)₃(OCH₃) → [vacancy] + LaF(OCH₃)₂ + 2 SiF(CH₃)₃.", "r²SCAN+rVV10": 6.51, "HSE06-D3(BJ)": 6.08, "rev-vdW-DF2": 5.55, "RPBE": 3.15, "ωB97M-V": 6.76}, {"member": "3", "note": "[surface] + 3 Si(CH₃)₃(OCH₃) → [vacancy] + La(OCH₃)₃ + 3 SiF(CH₃)₃.", "r²SCAN+rVV10": 6.65, "HSE06-D3(BJ)": 6.21, "rev-vdW-DF2": 5.7, "RPBE": 3.25, "ωB97M-V": 6.92}], "agreement": {"margin": 0.03, "all methods but RPBE": {"on_each_member's_sign": {"agree": 3, "disagree": 0}, "on_each_pair's_order": {"agree": 3, "disagree": 0}}, "all methods": {"on_each_member's_sign": {"agree": 3, "disagree": 0}, "on_each_pair's_order": {"agree": 3, "disagree": 0}}, "HSE06-D3(BJ) against r²SCAN+rVV10": {"on_each_member's_sign": {"agree": 3, "disagree": 0}, "on_each_pair's_order": {"agree": 3, "disagree": 0}, "mean_difference": -0.433, "mean_absolute_difference_as_percent_of_the_mean_size": 6.6, "mean_absolute_difference_in_changes_between_members_as_percent_of_their_mean_size": 3.8}, "rev-vdW-DF2 against r²SCAN+rVV10": {"on_each_member's_sign": {"agree": 3, "disagree": 0}, "on_each_pair's_order": {"agree": 3, "disagree": 0}, "mean_difference": -0.96, "mean_absolute_difference_as_percent_of_the_mean_size": 14.7, "mean_absolute_difference_in_changes_between_members_as_percent_of_their_mean_size": 7.7}, "ωB97M-V against r²SCAN+rVV10": {"on_each_member's_sign": {"agree": 3, "disagree": 0}, "on_each_pair's_order": {"agree": 3, "disagree": 0}, "mean_difference": 0.25, "mean_absolute_difference_as_percent_of_the_mean_size": 3.8, "mean_absolute_difference_in_changes_between_members_as_percent_of_their_mean_size": 15.4}, "RPBE against r²SCAN+rVV10": {"on_each_member's_sign": {"agree": 3, "disagree": 0}, "on_each_pair's_order": {"agree": 3, "disagree": 0}, "mean_difference": -3.36, "mean_absolute_difference_as_percent_of_the_mean_size": 51.5, "mean_absolute_difference_in_changes_between_members_as_percent_of_their_mean_size": 34.6}}}]}